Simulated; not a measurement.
{"formula": "ScRu2Al10", "space_group": "Cmcm", "property": "plasma frequency and Fermi velocity", "method": {"name": "r²SCAN", "program": "The DFT code and BoltzTraP2 26.3.1", "known_error": "In our tests on 28 metals, its plasma frequencies missed the measured ones by 13% in the median and were mostly too high, most of all in the magnets Fe and FeSn, at 1.7 and 2.6 times the measured."}, "notes": ["BoltzTraP2 interpolated the bands from 640 irreducible k-points. The sums over the Fermi surface are at 300 K, without spin–orbit coupling. The plasma frequency is Drude's, unscreened. All electrons are taken to have one mean free path λ, which isn't calculated. Correlations that make electrons heavier are left out."], "values": {"plasma_frequency_eV": 2.17, "rms_fermi_velocity_1e5_m_per_s": 3.1, "resistivity_times_mean_free_path_1e-16_ohm_m2": 35.5, "lowest_plasma_frequency_eV": 1.89, "highest_plasma_frequency_eV": 2.3, "resistivity_times_mean_free_path_along_best_axis_1e-16_ohm_m2": 31.3, "resistivity_times_mean_free_path_along_worst_axis_1e-16_ohm_m2": 47.3}, "structure": {"cell": {"a": 8.99, "b": 10.126, "c": 8.996}, "sites": [["Sc", "4c", 0, 0.1327, 0.25], ["Ru", "8d", 0.25, 0.25, 0], ["Al", "8e", 0.2259, 0, 0], ["Al", "8f", 0, 0.1516, 0.599], ["Al", "8f", 0, 0.3748, 0.0474], ["Al", "8g", 0.1514, 0.6306, 0.25], ["Al", "8g", 0.2204, 0.3633, 0.25]], "relaxed_in": "r²SCAN", "starting_structure": "a calculated one from the Alexandria database"}, "ground_state": {"method": "r²SCAN", "program": "dft", "energy_above_hull_meV_per_atom": 3, "magnetic_order": "none"}, "notes_on_the_results": {"notes": ["The plasma frequency is 2.30 eV along b, 2.29 along c and 1.89 along a, with a root mean square of 2.17. On their own k-mesh, these sums have 0.29 states per eV and atom at the Fermi level.", "The resistivity times λ is 31.3 × 10⁻¹⁶ Ω m² along c, 32.0 along b and 47.3 along a, with a harmonic mean of 35.5."]}, "run_times": {"this_property": ["r²SCAN single point with band energies, 7 runs (26 atoms, 108 k-points): from 13 s (bands at 42 k-points) to 41 s (bands at 320 k-points) on 16 vCPUs (AMD EPYC), summing to 3.4 min.", "BoltzTraP2, band interpolation and Boltzmann transport, 4 runs (26 atoms, 7 bands): from 3 s (42 irreducible k-points) to 6 s (640 irreducible k-points) on 4 vCPUs (AMD EPYC), summing to 16 s.", "Together these used 56 vCPU-minutes."]}}